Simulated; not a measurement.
{"title": "Mg dissolved in WC", "series": ["Guests in WC, between the sites", "Guests in WC, on the W site", "Mg in conducting carbides, between the sites", "Mg in conducting carbides, on a metal's site"], "method": "Plane-wave PAW DFT in our DFT code, in a neutral periodic cell of the ideal crystal, of fixed size, at 0 K, with no zero-point energy or spin–orbit coupling. The learned potential PET-OMat-S 1.0 proposed starting structures, and gives none of the values. r²SCAN relaxed them with quicker settings: a 2×2×2 k-mesh, a smearing of 0.2 eV, coarser grids, larger cores for a host's late metals, and plane waves that fade out around 390 eV. r²SCAN's energies are single points at those structures, on a 6×6×6 mesh (interpolated from a coarser one) with that cutoff at 390 eV and a search for lower electronic and magnetic states, and are extrapolated from a smearing of 0.1 eV to none. PBEsol, RPBE and optB86b-vdW gave single points on the coarse mesh, with spin only where r²SCAN has moments and with those structures stretched to each one's own lattice, and take r²SCAN's correction for the mesh.", "definitions": "A solution energy is that of putting one guest atom in the crystal, and is positive where that costs energy. The guest comes from hexagonal close-packed Mg. A removed host atom goes to a reservoir at either of two limits. Each is where the host meets that pure element (body-centred cubic W; diamond) or, if that comes first, where the other element's vacancies cost nothing. Each method has its own limits, which are named as in r²SCAN. These are outer bounds, which ignore antisites, the host's other compounds and any that the guest would form. A relaxation volume is by how much the defect would swell the crystal at a fixed shape (which the bulk modulus also assumes), from the cell's pressure. The strain energy is roughly what that swelling would take off the solution energy, and hasn't been taken off. A route's highest saddle includes the making of any vacancy, and so is its activation energy in equilibrium, along its easiest direction. Routes and sites that aren't listed aren't compared, and may be lower.", "known_errors": "These solution energies haven't been checked against measurements. Interstitials' barriers in compounds haven't been checked against measurements. In compounds, activation energies were on average 51% off the measured ones, and 9 of 10 were too high. That misses our mark for the values. In tests, a final mesh 1.6 times as dense moved 9 solution energies by 0.03 eV on average (0.9% of their size, and 0.06 eV at most). Cells of twice the size moved 15 solution energies by 0.05 eV on average (1.4% of their size, and 0.19 eV at most). VASP in our DFT code's place moved 9 solution energies by 0.01 eV on average (0.3% of their size, and 0.03 eV at most).", "doubts": ["Some of these results are doubtful; see the notes after them."], "host": {"name": "WC", "structure": "WC type", "space_group": "P-6m2 (187)", "r²SCAN lattice constants, Å": [2.913, 2.913, 2.836], "r²SCAN bulk modulus, GPa": 404, "supercell": "128 sites, at least 11.34 Å from their images", "formation energy, eV per atom": {"r²SCAN": -0.23, "PBEsol": -0.25, "RPBE": -0.2, "optB86b-vdW": -0.25}, "r²SCAN mean Bader charges, e": {"W": 1.49, "C": -1.49}, "r²SCAN chemical potentials, in eV from the pure elements'": {"W-rich": {"W": 0.0, "C": -0.46}, "C-rich": {"W": -0.46, "C": 0.0}}}, "sites": {"on the W site": {"solution energy, eV": {"against pure W": {"r²SCAN": 4.07, "PBEsol": 4.22, "RPBE": 3.94, "optB86b-vdW": 4.0}, "W-rich": {"r²SCAN": 4.07, "PBEsol": 4.22, "RPBE": 3.94, "optB86b-vdW": 4.0}, "C-rich": {"r²SCAN": 3.61, "PBEsol": 3.73, "RPBE": 3.54, "optB86b-vdW": 3.51}}, "agreement": "r²SCAN, PBEsol, RPBE and optB86b-vdW put its value against pure W from 3.94 to 4.22 eV, a spread of 7% of r²SCAN's value.", "in r²SCAN": {"guest's nearest atoms' distances, Å": {"C": [2.29, 2.29, 2.29, 2.29, 2.29, 2.29], "W": [2.8, 2.8, 2.92, 2.92, 2.92, 2.92, 2.92, 2.92]}, "guest's Bader charge, e": 1.66, "guest's Bader volume, Å³": 4.5, "guest's moment, μB": 0.0, "relaxation volume, Å³": 1.5, "those distances in the perfect crystal, Å": {"C": [2.2, 2.2, 2.2, 2.2, 2.2, 2.2], "W": [2.84, 2.84]}, "guest's distance from the site, Å": 0.0, "largest move of a host atom, Å": 0.09, "strain energy of the fixed cell, eV": 0.0, "atoms around the guest (x y z from it, Å)": "C 1.52 -0.88 1.47; C 1.52 -0.88 -1.47; C 0.00 1.76 -1.47; C -1.53 -0.88 1.47; C 0.00 1.76 1.47; C -1.53 -0.88 -1.47; W 0.00 0.00 -2.80; W 0.00 0.00 2.80; W 1.45 2.53 0.00; W -1.47 -2.52 0.00; W 2.92 -0.01 0.00; W 1.47 -2.52 0.00; W -1.45 2.53 0.00; W -2.92 -0.01 0.00"}}, "added, as an interstitial": {"solution energy, eV": {"r²SCAN": 8.83, "PBEsol": 9.0, "RPBE": 8.91, "optB86b-vdW": 8.75}, "agreement": "r²SCAN, PBEsol, RPBE and optB86b-vdW put it from 8.75 to 9.00 eV, a spread of 3% of r²SCAN's value.", "in r²SCAN": {"form": "The guest lies off the sites, 1.68 Å from the nearest.", "guest's nearest atoms' distances, Å": {"C": [1.87, 1.87, 1.87], "W": [2.33, 2.33, 2.33, 2.33, 2.33, 2.33]}, "guest's Bader charge, e": 1.53, "guest's Bader volume, Å³": 3.3, "guest's moment, μB": 0.0, "relaxation volume, Å³": 14.3, "atoms around the guest (x y z from it, Å)": "C -1.62 0.93 0.00; C 0.00 -1.87 0.00; C 1.62 0.93 0.00; W -1.55 -0.90 1.49; W 1.55 -0.90 1.49; W 0.00 1.79 1.49; W -1.55 -0.90 -1.49; W 0.00 1.79 -1.49; W 1.55 -0.90 -1.49; C -1.47 0.85 2.84; C 0.00 -1.70 2.84; C 1.47 0.85 2.84; C -1.47 0.85 -2.85; C 0.00 -1.70 -2.85; C 1.47 0.85 -2.85; C -2.94 -1.70 0.00; C 2.94 -1.70 0.00; C 0.00 3.39 0.00", "strain energy of the fixed cell, eV": 0.19}}}, "compared": {"W-rich": {"lowest of these sites": {"r²SCAN": "W site", "PBEsol": "W site", "RPBE": "W site", "optB86b-vdW": "W site"}, "each route's highest saddle over the guest on its lowest site, eV": {"as an interstitial": {"r²SCAN": 7.97, "PBEsol": 7.35, "RPBE": 7.66, "optB86b-vdW": 7.54}, "by W vacancies": {"r²SCAN": 9.3, "PBEsol": 9.54, "RPBE": 8.78, "optB86b-vdW": 9.25}}, "lowest of these routes": {"r²SCAN": "as an interstitial", "PBEsol": "as an interstitial", "RPBE": "as an interstitial", "optB86b-vdW": "as an interstitial"}}, "C-rich": {"lowest of these sites": {"r²SCAN": "W site", "PBEsol": "W site", "RPBE": "W site", "optB86b-vdW": "W site"}, "each route's highest saddle over the guest on its lowest site, eV": {"as an interstitial": {"r²SCAN": 8.43, "PBEsol": 7.85, "RPBE": 8.06, "optB86b-vdW": 8.03}, "by W vacancies": {"r²SCAN": 8.84, "PBEsol": 9.05, "RPBE": 8.37, "optB86b-vdW": 8.76}}, "lowest of these routes": {"r²SCAN": "as an interstitial", "PBEsol": "as an interstitial", "RPBE": "as an interstitial", "optB86b-vdW": "as an interstitial"}}}, "notes_on_the_results": {"doubts": ["In r²SCAN the guest and a vacancy on the W sites still attract by 0.21 eV when 5.05 Å apart. If that comes from the cell's size, that site's solution, binding and activation energies are off by up to as much.", "The route by W vacancies has doubts, which its own record lists."]}, "run_times": ["r²SCAN relaxation of the perfect supercell, in our DFT code (128 atoms): 47 s on 16 vCPUs (AMD EPYC).", "r²SCAN single points at the full cutoff, on the fine mesh with a search for lower electronic states, and on the coarse mesh, in our DFT code, 5 runs (128 to 129 atoms): 577 to 2,243 s each on 16 vCPUs (AMD EPYC, Intel Xeon).", "single points in PBEsol, RPBE, optB86b-vdW, in our DFT code, 3 runs (128 to 129 atoms): 96 to 1,091 s each on 8 vCPUs (AMD EPYC, Intel Xeon).", "relaxations of a reference crystal or molecule in each functional, in our DFT code, 8 runs (1 to 8 atoms): 4 to 17 s each on 8 vCPUs (AMD EPYC).", "a search for single sites' forms with the learned potential PET-OMat-S 1.0, which only proposes structures (128 atoms): 63 s on 4 vCPUs (Intel Xeon).", "r²SCAN relaxations of one site, in our DFT code (128 atoms): 267 s on 8 vCPUs (Intel Xeon).", "a search for forms and paths with the learned potential PET-OMat-S 1.0, which only proposes structures (129 atoms): 1,524 s on 8 vCPUs (AMD EPYC).", "a stretch of the search for the lowest path, which is many r²SCAN relaxations and elastic bands, in our DFT code (129 atoms): 1,566 s on 16 vCPUs (AMD EPYC)."]}